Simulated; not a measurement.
{"formula": "YOF", "space_group": "P4/nmm", "property": "point defect", "of": {"defect": "N on O's site"}, "method": {"name": "DD-RSH-CAM supercell at one k-point, with the atoms held where r²SCAN left them after a search in PBEsol, and corrected for its size", "program": "VASP 6.6.1, with our DFT code for the band gap and the permittivities, and pydefect 0.10.1 for the correction", "known_error": "Four deep acceptors' levels were 0.4 to 1.2 eV deeper than measured."}, "notes": ["Charges from +3 to −1 were calculated, in a supercell of 60 atoms whose images lie 10.2 Å apart. There, at one mean-value k-point, away from Γ, VASP relaxed 14 defect structures with PBEsol, and then, with r²SCAN, the best at each charge that the defect held. A relaxation stops, often at its first step in the second functional, once it is predicted to gain under 4 meV more in the first or 8 meV in the second, and that gain is counted. One that runs out of steps may have up to 50 meV left. The size correction (after Kumagai and Oba) uses a static permittivity of 9.2 to 15.8 by axis.", "In our tests on nine oxides of Zn, Cd or main-group metals, DD-RSH-CAM's gap was always wider than the measured one, by 0.7 eV on average. So this gap may be too wide, and levels may lie nearer one edge or both than is given.", "The remaining notes are on the crystal's structure and ground state.", "A real form can lie above another if it is made at high pressure or temperature. DFT can also misrank two forms, as r²SCAN puts rutile above anatase, and hcp Co above bcc.", "The gap in r²SCAN is typically 20 to 30% too narrow, by our tests."], "caution": "Some of these results are doubtful; see the notes after them.", "values": {"host_band_gap_eV": 8.41, "stable_charges": null, "transition_levels": [{"charges": "+3/+2", "above_valence_band_eV": 2.68, "below_conduction_band_eV": 5.73}, {"charges": "+2/0", "above_valence_band_eV": null, "below_conduction_band_eV": null}, {"charges": "0/-1", "above_valence_band_eV": 3.63, "below_conduction_band_eV": 4.78}]}, "structure": {"origin_choice": 2, "cell": {"a": 3.833, "c": 5.45}, "sites": [["Y", "2c", 0.25, 0.25, 0.2113], ["O", "2a", 0.75, 0.25, 0], ["F", "2b", 0.75, 0.25, 0.5]], "relaxed_in": "r²SCAN", "starting_structure": "a calculated one from the Materials Project"}, "ground_state": {"method": "r²SCAN", "program": "our DFT code", "energy_above_hull_meV_per_atom": 17, "magnetic_order": "none"}, "notes_on_the_results": {"notes": ["VASP then ran DD-RSH-CAM on five of the defect's structures and on the perfect cell, with the atoms held. Those are the states that were stable in r²SCAN or might become so, and the hybrid hasn't tested any other charge. The valence-band top is the perfect cell's highest level, moved by r²SCAN's step from its k-point to the true top, and the gap of 8.4 eV is DD-RSH-CAM's by our DFT code. DD-RSH-CAM's share of exact exchange falls from 100% at short range to 31% at long range, which is the inverse of the crystal's electronic permittivity, and is half way between at 0.3 Å.", "The study in r²SCAN has these doubts. The closed shell at a charge of +1 came out unstable beside a stable open one, from whose structure it wasn't started. So a lower form or spin of it may have been missed, and its energy and levels aren't settled. The hybrid ran only on its structures, so a level beside a charge of +1 isn't settled here either.", "As the Fermi level rises through the gap, the defect's charge seems to go from +3 to +2, then 0, then −1. (+3/+2) lies 2.68 eV above the valence-band top and 5.73 eV below the conduction-band bottom. (+2/0) isn't settled, and came out 3.47 eV above the valence-band top and 4.93 eV below the conduction-band bottom. It takes more than one electron at once (negative U), and there the charge +1 lies 0.28 eV higher. (0/−1) lies 3.63 eV above the valence-band top and 4.78 eV below the conduction-band bottom.", "Counting from the valence-band top, the study from r²SCAN's energies, in HSE06's gap of 6.6 eV, has (+3/+2) at 1.33 eV; (+2/0) at 2.12 eV; (0/−1) at 2.32 eV. That puts (+3/+2) 5.30 eV, (+2/0) 4.52 eV and (0/−1) 4.32 eV below HSE06's conduction-band bottom. Not all of that study's levels are settled.", "At a charge of −1, it has 4 Y at 2.18 Å, 4 O at 2.77 Å and 2 F at 2.79 Å, where O had 4 Y at 2.24 Å, 4 O at 2.71 Å and 2 F at 2.73 Å. At a charge of 0, with one unpaired electron and 70% of the atoms' spin on one N, it has 4 Y at 2.28 Å, 4 O at 2.62 to 2.76 Å and 2 F at 2.78 Å, where O had 4 Y at 2.24 Å, 4 O at 2.71 Å and 2 F at 2.73 Å. At a charge of +2, with one unpaired electron and 83% of the atoms' spin on one N and one O, it has 3 O at 1.39 to 2.76 Å, 2 Y at 2.32 Å and 2 F at 2.77 Å, where O had 4 Y at 2.24 Å, 4 O at 2.71 Å and 2 F at 2.73 Å, and lies 0.4 Å off the site, and one O atom has moved 0.9 Å towards the defect's site. At a charge of +3, with two unpaired electrons and 90% of the atoms' spin on one N and one O, it has 4 O at 1.28 to 2.79 Å and 2 F at 2.69 Å, where O had 4 Y at 2.24 Å, 4 O at 2.71 Å and 2 F at 2.73 Å, and lies 0.3 Å off the site, and one O atom has moved 1.2 Å towards the defect's site.", "At a charge of +3, DD-RSH-CAM leaves a force of 1.8 eV/Å, net of any in the perfect cell, on an atom, so that state might gain up to some tenths of an eV by relaxing.", "No charge more positive than +3 was calculated, though it may reach one, so a level may be missing. Each charge's spin was chosen in PBEsol, at a k-point that splits degenerate levels, so a higher one may be the true one. Only the nearest neighbours are listed, so longer bonds may be left out.", "The remaining notes are on the crystal's structure and ground state.", "The crystal lies 17 meV per atom above another structure of this formula, a measured one (COD 2106385) in space group R-3m."]}, "run_times": {"this_property": ["Our DFT code, r²SCAN DFPT permittivity and Born charges with their ground state (6 atoms, 108 k-points, 108-point k-mesh for the density and further k-points of its own for the field's response): 9 s on 4 vCPUs (AMD EPYC).", "Our DFT code, RPA@r²SCAN dielectric matrix at one q-point with its ground state (6 atoms, 4 k-points, 719 empty bands, 150 eV screening cutoff): 6 s on 4 vCPUs (AMD EPYC).", "Our DFT code, DD-RSH-CAM single point (6 atoms, 64 k-points): 9 s on 16 vCPUs (AMD EPYC).", "Our DFT code, DD-RSH-CAM's screened stand-in single point with band energies (6 atoms, 64 k-points, bands at 4 k-points): 18 s on 16 vCPUs (AMD EPYC).", "Our DFT code, r²SCAN single point (6 atoms, 108 k-points): 4 s on 4 vCPUs (AMD EPYC).", "Our DFT code, HSE06 single point with band energies (6 atoms, 64 k-points, bands at 4 k-points): 15 s on 16 vCPUs (AMD EPYC).", "Our DFT code, r²SCAN single point with band energies (6 atoms, 216 k-points, bands at 4 k-points): 5 s on 4 vCPUs (AMD EPYC).", "Our DFT code, r²SCAN DFPT Γ-point phonons, permittivity and Born charges with their ground state (6 atoms, 108 k-points, 108-point k-mesh for the density and further k-points of its own for the field's response): 17 s on 4 vCPUs (AMD EPYC).", "pydefect, finite-size charge corrections, 19 runs: 2 to 3 s each on 4 vCPUs, summing to 40 s.", "Its runs, timed or not, include those on the perfect crystal, and the semilocal search for the defect's structures."]}}